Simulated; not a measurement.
{"formula": "BaLaON", "space_group": "R3m", "property": "band gap", "method": {"name": "HSE06, without phonons or spin–orbit coupling, but for the values that name the coupling", "program": "dft", "known_error": "In our tests on 150 semiconductors to which it gave 1 to 4 eV, HSE06 missed the measured gap by 0.3 eV on average, and was up to about 1 eV too narrow in ionic ones."}, "notes": ["Coordinates of k are in the reciprocal axes of the conventional cell."], "structure": {"cell": {"a": 3.808, "c": 19.06}, "sites": [["Ba", "3a", 0, 0, 0], ["La", "3a", 0, 0, 0.4983], ["O", "3a", 0, 0, 0.2483], ["N", "3a", 0, 0, 0.7696]], "relaxed_in": "r²SCAN", "starting_structure": "a calculated one from the Alexandria database"}, "values": {"band_gap_eV": 1.95, "gap_type": "direct", "valence_top_at": "zone-boundary point k = (0, 0.5, 1)", "conduction_bottom_at": "zone-boundary point k = (0, 0.5, 1)", "least_direct_gap_eV": 1.95, "band_gap_with_spin_orbit_eV": 1.91}, "ground_state": {"method": "r²SCAN", "program": "dft", "energy_above_hull_meV_per_atom": 45, "band_gap_eV": 1.24, "magnetic_order": "none"}, "notes_on_the_results": {"notes": ["The gap with spin–orbit coupling is HSE06's, less the 0.04 eV that the coupling takes from the gap in r²SCAN on this structure."]}, "run_times": {"this_property": ["HSE06 single point with band energies (4 atoms, 196 k-points, bands at 2 k-points): 13 s on 16 vCPUs (AMD EPYC).", "r²SCAN+SOC single point with band energies (4 atoms, 108 k-points, with a search for the band edges over many further k-points): 21 s on 4 vCPUs (Intel Xeon).", "Together these used 4.9 vCPU-minutes.", "Of these, the runs added for a study of the band edges with spin–orbit coupling (methods run: r²SCAN+SOC) used 84 vCPU-seconds.", "A calculation may also rest on runs that weren't added for it."]}}